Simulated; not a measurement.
{"formula": "TlHgSbCl6", "space_group": "P-31c", "property": "Bader charges", "method": {"name": "r²SCAN+rVV10, with Bader's analysis of the density", "program": "our DFT code", "known_error": "In our tests on over 100 crystals, our DFT code's and VASP's mean charges of an element differed by 0.01 e in the median, and by about 0.3 e at most, in perchlorates, where our DFT code's match a calculation with all the electrons."}, "notes": ["A Bader charge is not an oxidation state: in a salt it's usually smaller, and in an alloy it also counts how the atoms share the space.", "Our own script averages the atoms' charges, and gives any maximum of the density on a bond between two like atoms of a non-metal or metalloid to those atoms.", "The values leave out spin–orbit coupling.", "The remaining notes are on the crystal's structure and ground state.", "Without spin–orbit coupling, the gap in r²SCAN+rVV10 of a halide of Tl or Pb is typically about 10% too narrow."], "structure": {"cell": {"a": 6.924, "c": 13.351}, "sites": [["Tl", "2b", 0, 0, 0], ["Hg", "2c", "1/3", "2/3", 0.25], ["Sb", "2d", "2/3", "1/3", 0.25], ["Cl", "12i", 0.0013, 0.3739, 0.6344]], "relaxed_in": "r²SCAN+rVV10", "starting_structure": "a calculated one from the Alexandria database"}, "values": {"mean_charges_e": {"Tl": 0.79, "Hg": 0.97, "Sb": 1.7, "Cl": -0.58}, "mean_basin_volumes_Å3": {"Tl": 32.6, "Hg": 19.9, "Sb": 18.8, "Cl": 33.0}}, "ground_state": {"method": "r²SCAN+rVV10", "program": "our DFT code", "energy_above_hull_meV_per_atom": 65, "magnetic_order": "none"}, "notes_on_the_results": {"notes": ["The basins leave out 3% of the cell, where the density is under 0.001 electrons per bohr³."]}, "run_times": {"this_property": ["Our DFT code, r²SCAN+rVV10 single point with Bader charges (18 atoms, 75 k-points): 43 s on 4 vCPUs (Intel Xeon)."]}}